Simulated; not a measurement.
{"formula": "Ca4AgAuN", "space_group": "Cmcm", "property": "plasma frequency and Fermi velocity", "method": {"name": "r²SCAN", "program": "The DFT code and BoltzTraP2 26.3.1", "known_error": "In our tests on 28 metals, its plasma frequencies missed the measured ones by 13% in the median and were mostly too high, most of all in the magnets Fe and FeSn, at 1.7 and 2.6 times the measured."}, "notes": ["BoltzTraP2 interpolated the bands from 268 irreducible k-points. The sums over the Fermi surface are at 300 K, without spin–orbit coupling. The plasma frequency is Drude's, unscreened. All electrons are taken to have one mean free path λ, which isn't calculated. Correlations that make electrons heavier are left out."], "structure": {"cell": {"a": 6.725, "b": 15.21, "c": 6.735}, "sites": [["Ca", "4c", 0, 0.0866, 0.25], ["Ca", "4c", 0, 0.4097, 0.25], ["Ca", "8d", 0.25, 0.25, 0], ["Ag", "4c", 0, 0.6077, 0.25], ["Au", "4c", 0, 0.8871, 0.25], ["N", "4c", 0, 0.2498, 0.25]], "relaxed_in": "r²SCAN", "starting_structure": "a calculated one from the Alexandria database"}, "values": {"plasma_frequency_eV": 2.77, "rms_fermi_velocity_1e5_m_per_s": 4.84, "resistivity_times_mean_free_path_1e-16_ohm_m2": 33.4, "lowest_plasma_frequency_eV": 2.54, "highest_plasma_frequency_eV": 2.88, "resistivity_times_mean_free_path_along_best_axis_1e-16_ohm_m2": 29.6, "resistivity_times_mean_free_path_along_worst_axis_1e-16_ohm_m2": 43.7}, "ground_state": {"method": "r²SCAN", "program": "dft", "energy_above_hull_meV_per_atom": 58, "magnetic_order": "none"}, "notes_on_the_results": {"notes": ["The plasma frequency is 2.88 eV along a, 2.87 along c and 2.54 along b, with a root mean square of 2.77. On their own k-mesh, these sums have 0.31 states per eV and atom at the Fermi level.", "The resistivity times λ is 29.6 × 10⁻¹⁶ Ω m² along a, 30.2 along c and 43.7 along b, with a harmonic mean of 33.4."]}, "run_times": {"this_property": ["r²SCAN single point with band energies, 5 runs (14 atoms, 144 k-points): from 11 s (bands at 42 k-points) to 26 s (bands at 320 k-points) on 16 vCPUs (AMD EPYC), summing to 1.7 min.", "BoltzTraP2, band interpolation and Boltzmann transport, 3 runs (14 atoms): from 3 s (4 bands, 42 irreducible k-points) to 3 s (6 bands, 268 irreducible k-points) on 4 vCPUs (AMD EPYC), summing to 9 s.", "Together these used 27 vCPU-minutes."]}}